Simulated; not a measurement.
{"formula": "SnTe2", "space_group": "Ibam", "property": "effective masses", "method": {"name": "r²SCAN+rVV10 without spin–orbit coupling or phonons, as the bare bands' conductivity masses, averaged over each edge's carriers at 300 K", "program": "The DFT code and BoltzTraP2 26.3.1"}, "notes": ["A carrier's mass is the harmonic mean over directions.", "The distance to the next band is the least at one k-point, among the states within 0.1 eV of the edge.", "Spin–orbit coupling on its heavy atoms can change the masses markedly.", "Coordinates of k are in the reciprocal axes of the conventional cell.", "The remaining notes are on the crystal's structure and ground state.", "With spin–orbit coupling a gap in r²SCAN+rVV10 is usually too narrow, so it needn't be nearer the real one than the gap without."], "caution": "Some of these results are doubtful; see the notes after them.", "values": {"electron_mass_mₑ": 0.31, "electron_masses_by_direction_mₑ": {"along b": 0.25, "along c": 0.32, "along a": 0.39}, "electron_density_of_states_mass_mₑ": 0.31, "effective_density_of_conduction_states_at_300_K_per_cm3": 4.2e+18, "conduction_bottom_at": "zone-boundary point k = (0, 1, 0)", "distance_to_the_next_conduction_band_eV": 2.02, "hole_mass_mₑ": 0.75, "hole_masses_by_direction_mₑ": {"along a": 0.55, "along b": 0.82, "along c": 1.0}, "hole_density_of_states_mass_mₑ": 1.2, "effective_density_of_valence_states_at_300_K_per_cm3": 3.1e+19, "valence_top_at": "Γ", "distance_to_the_next_valence_band_eV": 0.0}, "structure": {"cell": {"a": 6.916, "b": 9.715, "c": 7.017}, "sites": [["Sn", "4a", 0, 0, 0.25], ["Te", "8j", 0.2634, 0.3559, 0]], "relaxed_in": "r²SCAN+rVV10", "starting_structure": "a calculated one from the Open Quantum Materials Database"}, "ground_state": {"method": "r²SCAN+rVV10", "program": "dft", "energy_above_hull_meV_per_atom": 101, "magnetic_order": "none"}, "notes_on_the_results": {"notes": ["The gap of these bands, 0.14 eV, is well under HSE06's with spin–orbit coupling, 0.29, so a light band's mass is probably too light.", "The remaining notes are on the crystal's structure and ground state.", "The crystal's relaxation moved far from the starting structure.", "Another structure of this formula, one built by analogy with a form of SnS₂, in space group P6_3mc, lies 58 meV per atom below the crystal.", "In r²SCAN+rVV10, a gap as narrow as this crystal's is often half the real one, or less."], "on_the_method": {"known_error": "These bands' gap is far from HSE06's, which our tests don't cover, and a light band's mass can then be off by a factor of two or more."}}, "run_times": {"this_property": ["r²SCAN+rVV10 single point with band energies (6 atoms, 5×5×5 k-mesh, bands at 46 k-points): 22 s on 4 vCPUs (Intel Xeon).", "r²SCAN+rVV10 single point with band energies, 5 runs (6 atoms, 5×5×5 k-mesh): from 13 s (bands at 256 k-points) to 17 s (bands at 260 k-points) on 16 vCPUs (Intel Xeon), summing to 70 s.", "BoltzTraP2, band interpolation and Boltzmann transport (6 atoms, 3 bands, 796 irreducible k-points): 18 s on 4 vCPUs (Intel Xeon).", "Together these used 21 vCPU-minutes."]}}